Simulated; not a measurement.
{"material": "anatase TiO₂ with 1 P for Ti and 1 N for O in 8 formula units, in the lowest arrangement found, stress-free", "wanted": "its permittivity, soft modes and gap, as a capacitor's dielectric", "series": ["anatase TiO₂ with 1 M for Ti and 1 N for O in 8 formula units, in the lowest arrangement found, stress-free: M changes", "anatase TiO₂ with n times 1 P for Ti and 1 N for O, in the lowest arrangement found, stress-free: the share changes"], "method": "Plane-wave PAW DFT in VASP 6.6.1 (a patched build, r10), at 0 K and without spin, in a neutral periodic cell, Ti₇PO₁₅N. It has a cutoff of 600 eV, mostly the GW potentials, a correction for Pulay stress, and 8 k-points, moved a quarter of a step off Γ. The learned potential PET-MAD relaxed all 5 distinct arrangements of the added and missing atoms. It then searched for distortions from 184 shaken starts, and PBEsol relaxed its lowest 2 minima and went on from the lowest. The arrangements had two searches, of which the second and longer favoured symmetric ones, and replaced the first only if PBEsol put it 3 meV per formula unit lower. Each functional relaxed the atoms and the lattice itself, and went on downhill wherever a vibration at Γ was unstable, alone or with a strain, whose stiffness was taken from the learned potential. So only distortions with this cell's period were tried. Force constants are by central differences: along all 69 directions in PBEsol, and along the soft and polar ones (15 in r²SCAN+rVV10 and 17 in the LDA) in the others, with PBEsol's between the rest. Optical permittivities and Born charges are by perturbation theory, which VASP doesn't have for meta-GGAs. So each permittivity that is labelled r²SCAN+rVV10 has that functional's structure and forces, but PBEsol's optical part and Born charges on that structure. For fields of 1 MV/cm, the atoms are relaxed at fixed strain under the field's forces on their zero-field Born charges, with the symmetry that the field leaves. Gaps are on a finer mesh through Γ. A hybrid's is for the r²SCAN+rVV10 structure, as PBEsol's gap there plus the hybrid's change from it on a coarse mesh. The dielectric-dependent hybrid is PBE0 with its share of exact exchange set to 1 over PBEsol's mean optical permittivity there.", "definitions": "Permittivities are relative and at fixed strain, for one domain with classical ions at 0 K, and have no part from moving walls, hopping defects or carriers. a, b and c are the conventional axes of the ideal anatase structure, as this cell deforms them. Where it shears them, values along a, b and c are along the three perpendicular directions that lie nearest to them. A mean is a third of the trace. A numerical range is for every force constant being 0.1 eV/Å² stiffer or softer, and a permittivity is given as over a value where a direction that carries a dipole is too flat to resolve. The permittivity between two fields is the change in electric displacement over the change in field, each applied to the relaxed cell. An axis's soft mode is the lowest transverse vibration that gives at least a tenth of the ions' permittivity along it, or else the one that gives most. Where several give about a tenth, a slight change in the forces can change which that is. A negative frequency is an imaginary one. A polar distortion is one that allows a polarisation which the ions on their ideal sites wouldn't, and may be only a dopant's off-centring. Shifts are from the nearest ideal sites, less the anions' mean shift. Their polarisation has no part from the electrons, and includes that of the atoms that move around a dopant or vacancy, which isn't ferroelectricity. Space groups hold within 0.012 Å, and coordinations are Hoppe's effective ones. A cell's framework is the bonds of the cations on Ti's sites, up to 1.3 times each one's mean length. The cell counts as its phase while it keeps most of the ideal framework's bonds, gains few others, and keeps roughly its shape, so it may be tilted, distorted, or rebuilt around a dopant.", "known_errors": ["Against measurements, where the first method is judged by marks that were set beforehand. In these checks alone, a cell with any polar distortion counts as having a 1/ε of 0, since none of the measured crystals is ferroelectric.", "1/ε of rutile, anatase, SnO₂ and GeO₂ at room temperature, in r²SCAN+rVV10, PBEsol and the LDA: 7 values are off by a mean 27%, 31% and 21%, or with signs −23%, −31% and −19% (mark 20%). That misses.", "1/ε of rutile, titanates and BaZrO₃ under 50 K, in r²SCAN+rVV10, PBEsol and the LDA: 6 values are off by a mean 32%, 49% and 31%, or with signs −27%, −49% and −2.7% (mark 20%). That misses.", "1/ε between undoped oxides or their axes, in r²SCAN+rVV10, PBEsol and the LDA: 20 changes are off by 23%, 24% and 26% of their mean size (mark 50%); the sign is right in 20, 20 and 20 of 20 (mark 80%). That passes. Scored again afterwards, with each polar cell's own permittivity: 20 changes are off by 24%, 26% and 26% of their mean size; the sign is right in 20, 19 and 20 of 20.", "1/ε with doping or alloying, in rutile, perovskites and MgO, where Al in rutile has only a sign, in r²SCAN+rVV10, PBEsol and the LDA: 7 changes are off by 132%, 122% and 136% of their mean size (mark 50%); the sign is right in 8, 5 and 7 of 10 (mark 80%). That misses. Scored again afterwards, with each polar cell's own permittivity: 7 changes are off by 62%, 72% and 63% of their mean size; the sign is right in 8, 6 and 7 of 10.", "SrTiO₃'s permittivity between ±1 MV/cm at room temperature, from a fit that is probably extrapolated, and which of two directions in rutile a field lowers more, in r²SCAN+rVV10, PBEsol and the LDA: 1 value is off by 39%, 54% and 17%, or with signs 39%, 54% and 17% (mark 30%); the sign is right in 1, 1 and 1 of 1 (mark 100%). That misses.", "Undoped oxides' soft modes at room temperature, in r²SCAN+rVV10, PBEsol and the LDA: 11 values are off by a mean 17%, 27% and 15%, or with signs −14%, −27% and −9% (mark 15%). That misses.", "Undoped oxides' lattice constants at room temperature, in r²SCAN+rVV10, PBEsol and the LDA: 12 values are off by a mean 0.2%, 0.3% and 1.2%, or with signs −0.2%, −0.3% and −1.2% (mark 0.5%). That passes.", "Undoped oxides' optical permittivity, which for the first method is PBEsol's on its structure, in r²SCAN+rVV10, PBEsol and the LDA: 7 values are off by a mean 15%, 16% and 15%, or with signs 15%, 16% and 15% (mark 10%). That misses.", "Undoped oxides' gaps, mostly optical ones, in HSE06, the dielectric-dependent hybrid, r²SCAN+rVV10, PBEsol and the LDA: 18 values are off by a mean 8%, 6%, 29%, 42% and 40%, or with signs −2.6%, 3.0%, −29%, −42% and −40% (mark 10%); 11 changes are off by 38%, 20%, 38%, 48% and 43% of their mean size (mark 50%); the sign is right in 10, 11, 10, 9 and 10 of 11 (mark 80%). That passes.", "A ferroelectric cell's permittivity is that of one frozen domain. So a dopant or strain that makes it more polar can lower it here, and yet raise it at room temperature, by bringing the Curie point nearer. No such permittivity has a check against measurements.", "A finer k-mesh moved a soft mode's force constant by up to 0.1 eV/Å² in rutile, anatase and SrTiO₃, which is about 3% of a permittivity of 100, and 30% of one of 1,000. Equivalent axes can differ by as much. Four cases were repeated whole on finer meshes, which moved their gaps by under 1%.", "In the first 63 repeats in Quantum ESPRESSO, with other potentials, PBEsol's 1/ε differed by a median 3%. Soft crystals differed more: KTaO₃'s permittivity was about 330 here and 2,500 there, and BaO's 109 and 75.", "A doped cell is one arrangement, and not an average over them. So the arrangement, and the cell's shape, can decide the sign of a change, and of a trend with the share.", "The learned potential slightly favours polar forms. Of the first 135 cells that were searched again from another seed, two ended lower, by 1 and 4 meV per formula unit. "], "doubts": ["Some of these results are doubtful; see the notes after them."], "static_permittivity_along_a_b_c": {"r²SCAN+rVV10": [53.8, 45.2, 21.7], "PBEsol": [52.5, 51.6, 22.7], "LDA": [50.6, 41.0, 20.9]}, "mean_static_permittivity": {"r²SCAN+rVV10": 40.2, "PBEsol": 42.3, "LDA": 37.5}, "principal_static_permittivities": {"r²SCAN+rVV10": [21.5, 45.0, 54.1], "PBEsol": [22.4, 50.7, 53.7], "LDA": [20.8, 41.0, 50.7]}, "optical_permittivity_along_a_b_c": {"PBEsol on the r²SCAN+rVV10 structure": [5.86, 6.6, 5.83], "PBEsol": [5.84, 6.59, 5.82], "LDA": [5.96, 6.67, 5.88]}, "along a (the most polarisable axis in PBEsol)": {"static_permittivity's_numerical_range": {"r²SCAN+rVV10": [51.6, 59.5], "PBEsol": [50.7, 55.5], "LDA": [48.6, 56.7]}, "permittivity_between_fields_of_±1_MV_per_cm": {"r²SCAN+rVV10": 62.5, "PBEsol": 68.0, "LDA": 48.6}, "polarisation_gained_in_each_field_uC_per_cm2": {"r²SCAN+rVV10": [7.0, 3.89], "PBEsol": [8.02, 3.85], "LDA": [4.43, 3.99]}, "energy_stored_in_each_field_J_per_cm3": {"r²SCAN+rVV10": [3.76, 1.84], "PBEsol": [4.54, 1.84], "LDA": [2.19, 1.92]}}, "soft_mode_along_a_b_c_per_cm": {"r²SCAN+rVV10": [101, 134, 324], "PBEsol": [105, 127, 314], "LDA": [103, 142, 329]}, "its_share_of_the_ions'_permittivity": {"r²SCAN+rVV10": [0.13, 0.16, 0.17], "PBEsol": [0.12, 0.11, 0.18], "LDA": [0.13, 0.17, 0.12]}, "the_cell's_lowest_and_highest_optical_vibration_per_cm": {"PBEsol": [47, 1029]}, "gap_eV": {"r²SCAN+rVV10": 2.4, "PBEsol": 2.02, "LDA": 1.98, "HSE06": 3.46, "dielectric-dependent hybrid": 3.45}, "dielectric-dependent_hybrid's_share_of_exact_exchange": 0.164, "space_group": {"r²SCAN+rVV10": "P1, with a polar distortion", "PBEsol": "P1, with a polar distortion", "LDA": "P1, with a polar distortion"}, "a_b_c_A": {"r²SCAN+rVV10": [3.831, 3.698, 9.681], "PBEsol": [3.831, 3.703, 9.691], "LDA": [3.786, 3.667, 9.619]}, "angles_deg": {"r²SCAN+rVV10": [90.7, 89.6, 90.0], "PBEsol": [90.8, 89.6, 90.0], "LDA": [90.8, 89.3, 90.1]}, "volume_per_formula_unit_A3": {"r²SCAN+rVV10": 34.29, "PBEsol": 34.37, "LDA": 33.39}, "mean_polar_shift_of_Ti_along_a_b_c_A": {"r²SCAN+rVV10": [-0.008, -0.07, 0.046], "PBEsol": [-0.011, -0.068, 0.044], "LDA": [0.001, -0.065, 0.045]}, "polarisation_of_the_ions'_shifts_by_formal_charges_uC_per_cm2": {"r²SCAN+rVV10": 20.1, "PBEsol": 19.4, "LDA": 20.4}, "what_explains_them_in_r²SCAN+rVV10": {"by_element": {"Ti": {"mean_bond_A": 1.929, "shortest_bond_A": 1.777, "coordination": 5.4, "largest_shift_A": 0.41, "mean_PBEsol_born_charge_along_a_b_c_e": [5.66, 6.34, 5.39]}, "P": {"mean_bond_A": 1.57, "shortest_bond_A": 1.528, "coordination": 4.0, "largest_shift_A": 0.5, "mean_PBEsol_born_charge_along_a_b_c_e": [4.5, 4.7, 4.48]}, "O": {"largest_shift_A": 0.63, "mean_PBEsol_born_charge_along_a_b_c_e": [-2.86, -2.99, -2.6]}, "N": {"largest_shift_A": 0.39, "mean_PBEsol_born_charge_along_a_b_c_e": [-1.19, -4.17, -3.25]}}, "framework's_bonds": {"ideal": 48, "lost": 3, "new": 0}, "valence_edge": {"over_the_mean_potential_at_the_oxygen_cores_eV": 122.77, "elements'_shares": {"O": 0.53, "N": 0.4, "Ti": 0.07}}, "conduction_edge": {"over_the_mean_potential_at_the_oxygen_cores_eV": 125.17, "elements'_shares": {"Ti": 0.96}}}, "changes": {"from": "anatase TiO₂, stress-free", "1000 over the mean static permittivity": {"r²SCAN+rVV10": 3.9, "PBEsol": 4.4, "LDA": 4.3, "methods_agree_on_the_sign": "yes"}, "the permittivity between fields of ±1 MV/cm along the most polarisable axis": {"r²SCAN+rVV10": 5.2, "PBEsol": 5.4, "LDA": -4.5, "methods_agree_on_the_sign": "no"}, "the gap, in eV": {"r²SCAN+rVV10": -0.15, "PBEsol": -0.12, "LDA": -0.13, "HSE06": -0.23, "dielectric-dependent hybrid": -0.05, "methods_agree_on_the_sign": "yes"}}, "r²SCAN+rVV10_structure": {"cell_A": [[3.832, 3.699, -0.008], [3.83, -3.697, 0.038], [-0.038, 0.057, -9.681]], "fractional_positions": {"Ti": "0.0020 0.5083 0.4842; 0.4824 0.9867 0.5074; 0.2549 0.2383 0.2429; 0.9905 0.0042 0.0072; 0.2008 0.8050 0.7468; 0.7384 0.7511 0.2424; 0.5104 0.4841 0.0037", "P": "0.8144 0.2916 0.7250", "O": "0.9790 0.4790 0.2897; 0.0159 0.4960 0.7000; 0.5344 0.0329 0.2937; 0.2628 0.2361 0.0441; 0.2550 0.2574 0.4557; 0.4765 0.9680 0.6974; 0.0334 0.9690 0.2119; 0.2067 0.7705 0.5274; 0.2469 0.7332 0.9301; 0.5918 0.4240 0.7987; 0.7579 0.2443 0.5666; 0.7453 0.7516 0.0442; 0.7163 0.7292 0.4552; 0.7610 0.2529 0.0252; 0.4685 0.5324 0.2049", "N": "0.9548 0.0541 0.7955"}}, "notes_on_the_results": {"doubts": ["In PBEsol a field of 1 MV/cm polarises it over 50% more than its static permittivity would, so it's probably driven into or near another form, and may not come back.", "In r²SCAN+rVV10, PBEsol and the LDA the cell is polar, so its permittivity may be a frozen ferroelectric's, and far from that at room temperature."]}, "run_times": ["a search with the learned potential PET-MAD (24 atoms): 157 s on 16 vCPUs (AMD EPYC).", "a search with the learned potential PET-MAD (24 atoms): 224 s on 32 vCPUs (AMD EPYC).", "PBEsol relaxation in VASP, 3 runs (24 atoms): 207 to 280 s each on 16 vCPUs (AMD EPYC).", "PBEsol forces on displaced atoms in VASP, 6 runs (24 atoms): 1,069 to 1,342 s each on 16 vCPUs (AMD EPYC).", "r²SCAN+rVV10 relaxation in VASP (24 atoms): 889 s on 16 vCPUs (AMD EPYC).", "PBEsol permittivity and Born charges by perturbation theory in VASP, 2 runs (24 atoms): 544 to 567 s each on 16 vCPUs (AMD EPYC).", "r²SCAN+rVV10 forces on displaced atoms in VASP, 4 runs (24 atoms): 464 to 1,752 s each on 16 vCPUs (AMD EPYC, Intel Xeon).", "r²SCAN+rVV10 relaxation under constant forces in VASP, 2 runs (24 atoms): 766 to 1,238 s each on 16 vCPUs (AMD EPYC, Intel Xeon).", "r²SCAN+rVV10 levels on a fine mesh in VASP (24 atoms): 496 s on 16 vCPUs (AMD EPYC).", "PBEsol relaxation under constant forces in VASP, 2 runs (24 atoms): 286 to 289 s each on 16 vCPUs (AMD EPYC).", "PBEsol levels on a fine mesh in VASP, 2 runs (24 atoms): 274 to 300 s each on 16 vCPUs (AMD EPYC).", "LDA relaxation in VASP (24 atoms): 219 s on 16 vCPUs (AMD EPYC).", "LDA forces on displaced atoms in VASP, 3 runs (24 atoms): 288 to 654 s each on 16 vCPUs (AMD EPYC, Intel Xeon).", "LDA permittivity and Born charges by perturbation theory in VASP (24 atoms): 410 s on 16 vCPUs (AMD EPYC).", "LDA relaxation under constant forces in VASP, 2 runs (24 atoms): 150 to 192 s each on 16 vCPUs (AMD EPYC).", "LDA levels on a fine mesh in VASP (24 atoms): 266 s on 16 vCPUs (AMD EPYC).", "HSE06 single point in VASP (24 atoms): 933 s on 32 vCPUs (AMD EPYC).", "dielectric-dependent hybrid single point in VASP (24 atoms): 612 s on 32 vCPUs (AMD EPYC)."]}